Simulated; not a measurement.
{"formula": "HgBeS2", "space_group": "Cm", "property": "relaxed structure and formation energy", "method": {"name": "r²SCAN", "program": "dft", "known_error": "On compounds other than oxides and halides in our tests, it missed measured formation enthalpies by 0.06 eV per atom and volumes by 1.6% on average. Its competing phases and elements may have used any of our builds. Put on one zero, their energies agreed within 0.13 meV per atom in nine of ten, but about one magnetic run in fifty ended in another state."}, "notes": ["A learned potential took the relaxation's first steps, and DFT finished it. No distortion of lower symmetry was looked for, except any that an order of spins or orbitals brings, so the crystal may be unstable against one.", "The values with spin–orbit coupling rest on a further run, with no atom moved. All the others leave it out.", "The hull is built from a list of measured and predicted phases of these elements, in the same method. Most of those were relaxed by a learned potential and then loosely by DFT, which in a few left the potential's cell as it was.", "A label such as Hg1 counts that element's sites, in the structure's order.", "The formation energy is relative to solid Hg, hcp Be and orthorhombic S₈.", "Our list of phases has no other structure of this formula, so none was compared.", "The gap in r²SCAN is typically 20 to 30% too narrow, by our tests."], "values": {"formation_energy_eV_per_atom": -0.653, "energy_above_hull_meV_per_atom": 78, "cohesive_energy_eV_per_atom": 3.2, "band_gap_eV": 1.49, "gap_is_direct": true, "least_direct_gap_eV": 1.49, "density_g_per_cm3": 5.88, "volume_Å3_per_atom": 19.32, "magnetic_order": "none", "formation_energy_with_spin_orbit_eV_per_atom": -0.662, "band_gap_with_spin_orbit_eV": 1.48, "least_direct_gap_with_spin_orbit_eV": 1.48, "dimensions_of_bonding": 3, "is_polar": true, "nearest_neighbours_Å": {"Be–S": 2.08, "Hg–S": 2.51}, "neighbours": {"Hg1 and Hg2": "4 S at 2.51 to 2.57 Å [HgS₄ tetrahedron, angles 93 to 121°]", "Be1 and Be2": "4 S at 2.08 to 2.20 Å [BeS₄ tetrahedron, angles 106 to 117°]", "S1 and S3": "2 Be at 2.11 to 2.17 Å (117 to 127° apart) and 2 Hg at 2.53 to 2.57 Å", "S2": "1 Be at 2.08 Å and 3 Hg (1 at 2.54 and 2 at 2.55 Å)", "S4": "3 Be (1 at 2.14 and 2 at 2.20 Å) and 1 Hg at 2.51 Å"}, "shortest_distances_of_other_pairs_Å": {"Be–Be": 3.66, "Hg–Be": 3.66, "Hg–Hg": 3.7}, "lowest_mixture_of_other_formulas": [{"formula": "BeS", "space_group": "F-43m", "share_of_atoms": 0.5, "formation_energy_eV_per_atom": -1.222, "structure_is_from": "the Materials Project"}, {"formula": "HgS", "space_group": "P3_221", "share_of_atoms": 0.5, "formation_energy_eV_per_atom": -0.24, "structure_is_from": "the Materials Project"}], "energy_above_that_mixture_meV_per_atom": 78}, "structure": {"cell": {"a": 12.43, "b": 3.705, "c": 6.781, "beta": 98.11}, "sites": [["Hg", "2a", 0, 0, 0], ["Hg", "2a", 0.2387, 0, 0.713], ["Be", "2a", 0.4894, 0, 0.4629], ["Be", "2a", 0.7501, 0, 0.2336], ["S", "2a", 0.2088, 0, 0.075], ["S", "2a", 0.4451, 0, 0.7473], ["S", "2a", 0.66, 0, 0.4761], ["S", "2a", 0.9224, 0, 0.3217]], "relaxed_in": "r²SCAN", "before_relaxation": {"source": "a calculated one from the Alexandria database", "space_group": "Cm", "cell": {"a": 12.527, "b": 3.733, "c": 6.819, "beta": 98.01}, "sites": [["Hg", "2a", 0, 0, 0], ["Hg", "2a", 0.2374, 0, 0.714], ["Be", "2a", 0.4878, 0, 0.4629], ["Be", "2a", 0.7493, 0, 0.2362], ["S", "2a", 0.2085, 0, 0.0795], ["S", "2a", 0.4436, 0, 0.7467], ["S", "2a", 0.6578, 0, 0.4764], ["S", "2a", 0.9208, 0, 0.3236]]}}, "notes_on_the_results": {"notes": ["Through its 4 S, each Hg shares corners with 5 Hg (Hg–S–Hg 93 to 103°) and 7 Be. Through its 4 S, each Be shares corners with 7 Hg and 5 Be (Be–S–Be 115 to 127°).", "No moments survive from a start with parallel spins.", "The band gap is direct, at Γ."]}, "run_times": {"relaxation_and_ground_state": ["The learned potential PET-MAD, first guess at the structure, which DFT may not use (8 atoms): 15 s on 4 vCPUs (AMD EPYC).", "r²SCAN single point, 3 runs (8 atoms): from 7 s (48 k-points) to 16 s (270 k-points) on 4 vCPUs (AMD EPYC), summing to 34 s.", "r²SCAN relaxation (8 atoms, 60 k-points, 5 steps): 13 s on 4 vCPUs (AMD EPYC).", "r²SCAN single point with band energies, 2 runs (8 atoms, 60 k-points): 8 s (bands at 5 k-points) and 19 s (bands at 112 k-points) on 4 vCPUs (AMD EPYC).", "r²SCAN+SOC single point with band energies (8 atoms, 48 k-points, bands at 9 k-points): 19 s on 4 vCPUs (AMD EPYC).", "Together these used 7.2 vCPU-minutes."]}}